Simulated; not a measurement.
{"formula": "K2Zn(SO4)2", "space_group": "P2_1/c", "property": "Bader charges", "method": {"name": "r²SCAN, with Bader's analysis of the density", "program": "our DFT code", "known_error": "In our tests on over 100 crystals, our DFT code's and VASP's mean charges of an element differed by 0.01 e in the median, and by about 0.3 e at most, in perchlorates, where our DFT code's match a calculation with all the electrons."}, "notes": ["A Bader charge is not an oxidation state: in a salt it's usually smaller, and in an alloy it also counts how the atoms share the space.", "Our own script averages the atoms' charges, and gives any maximum of the density on a bond between two like atoms of a non-metal or metalloid to those atoms.", "The remaining notes are on the crystal's structure and ground state.", "The gap in r²SCAN is typically 20 to 30% too narrow, by our tests."], "structure": {"cell": {"a": 5.351, "b": 8.794, "c": 16.792, "beta": 106.47}, "sites": [["K", "4e", 0.0016, 0.1433, 0.2721], ["K", "4e", 0.2128, 0.6734, 0.9768], ["Zn", "4e", 0.3822, 0.0296, 0.1296], ["S", "4e", 0.1828, 0.1111, 0.9285], ["S", "4e", 0.4119, 0.1167, 0.6782], ["O", "4e", 0.093, 0.6195, 0.6257], ["O", "4e", 0.1777, 0.1206, 0.0157], ["O", "4e", 0.2415, 0.03, 0.6091], ["O", "4e", 0.2966, 0.5375, 0.4122], ["O", "4e", 0.3064, 0.2247, 0.1779], ["O", "4e", 0.3185, 0.623, 0.8265], ["O", "4e", 0.3328, 0.2367, 0.9084], ["O", "4e", 0.3982, 0.0478, 0.7581]], "relaxed_in": "r²SCAN", "starting_structure": "a measured one from the Crystallography Open Database"}, "values": {"mean_charges_e": {"K": 0.9, "Zn": 1.46, "S": 4.07, "O": -1.43}, "mean_basin_volumes_Å3": {"K": 19.9, "Zn": 9.7, "S": 3.5, "O": 16.3}}, "ground_state": {"method": "r²SCAN", "program": "our DFT code", "energy_above_hull_meV_per_atom": 0, "magnetic_order": "none"}, "run_times": {"this_property": ["Our DFT code, r²SCAN single point with Bader charges (52 atoms, 60 k-points): 50 s on 16 vCPUs (AMD EPYC)."]}}